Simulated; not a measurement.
{"formula": "NiRh4Pt3", "space_group": "I4/mmm", "property": "optical response and colour of a metal", "method": {"name": "r²SCAN", "program": "dft", "known_error": "In our tests on 21 metals, its reflectance near 633 nm missed the measured one by 4 percentage points in the median, but by 19 to 28 in copper, TiN and AuAl₂, and in an earlier test by 38 in VN."}, "notes": ["The spectrum is that of independent particles, without local fields or spin–orbit coupling. The free electrons' damping isn't calculated, but taken as 0.1 eV. The transitions between bands are smeared by 0.1 eV, and their lifetimes, which would smooth peaks and dips, are left out.", "A reflectance is a flat surface's at normal incidence, and the colour is that of its mirror reflection in daylight. They and ε are means over polarisations. The film is free-standing and has that mean ε, and the sunlight is AM1.5G. The sphere is far smaller than the wavelength, and a value for a range is a mean over photon energy.", "These are the figures of the magnetic order that is given, and can change much with that order. The plasma energy and colour can be far off if the moments are false.", "The lowest plasmon is taken as the first energy at which ε₁ rises through zero with an ε₂ under 2, or under 5 if that zero is sharp.", "The remaining notes are on the crystal's structure and ground state.", "r²SCAN can give a metal moments that are too large, or that the real one lacks, and can choose the wrong order."], "values": {"unscreened_plasma_energy_of_free_electrons_eV": 6.55, "least_unscreened_plasma_energy_over_polarisations_eV": 6.25, "polarisation_of_plasmon_and_onset": "none, as they are those of the mean ε", "lowest_plasmon_eV": null, "interband_onset_eV": null, "reflectance_percent": {"450 nm": 73, "550 nm": 77, "633 nm": 78, "650 nm": 78}, "permittivity_at_633_nm": {"ε1": -27, "ε2": 29}, "interband_ε2": {"0.5 eV": 187, "0.75 eV": 93, "1 eV": 61, "1.25 eV": 48, "1.5 eV": 39, "2 eV": 27, "3 eV": 14, "5 eV": 4.6}, "plasmonic_quality_−ε1/ε2_at_633_nm": 0.95, "colour_CIELAB": {"L*": 90, "a*": 0, "b*": 3, "C*": 3}, "sunlight_absorbed_by_an_opaque_piece_percent": 20, "daylight_through_a_10_nm_film_percent": 13, "width_of_hyperbolic_range_eV": 0.0, "absorption_of_a_small_sphere_in_water_um2_per_um3": {"400 to 700 nm": 8.7, "700 to 1350 nm": 1.9}, "mean_interband_ε2_from_800_to_2500_nm": 74}, "structure": {"cell": {"a": 3.819, "c": 15.411}, "sites": [["Ni", "2a", 0, 0, 0], ["Rh", "8g", 0, 0.5, 0.1212], ["Pt", "2b", 0, 0, 0.5], ["Pt", "4e", 0, 0, 0.2507]], "relaxed_in": "r²SCAN", "starting_structure": "a calculated one from the Alexandria database"}, "ground_state": {"method": "r²SCAN", "program": "dft", "energy_above_hull_meV_per_atom": 33, "magnetic_order": "ferromagnetic"}, "notes_on_the_results": {"notes": ["The free electrons' plasma energy is 6.55 eV (6.7 across c and 6.3 along c). The mean ε₁ first rises through zero at 8.27 eV, but with an ε₂ of 2.5 that is too damped to count as a plasmon. With such a loss a zero counts only if its width is under a fifth of its energy, and this one's width is 4.07 eV. The mean ε has no plasmon up to 24 eV.", "The mean ε₂ of the transitions between bands is already over 1 at 0.3 eV, the lowest energy that is looked at, so no onset is given.", "At 633 nm, depending on the polarisation, it reflects 79% across c and 77% along c, a contrast of 2 points.", "The absorption of a small sphere of it in water has no strong, clear peak between 0.5 and 5 eV, but rises to 111 μm² per μm³ by 5 eV. The sphere's plasmon needs ε₁ near −3.5 and a small ε₂."]}, "run_times": {"this_property": ["r²SCAN single point with independent-particle optics (8 atoms, 784 k-points, 392-point k-mesh for the optics, 150 bands, k·p interpolation between the k-points, spin-polarised): 3.2 min on 4 vCPUs (AMD EPYC)."]}}